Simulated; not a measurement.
{"step": "IrCl(CO)3* → Ir(CO)3* + Cl*", "covered_by": "NH*, 6 in the cell, or 5.8 a nm²", "face": "Ir(111)", "about": "Part of a network of reactions for the thermal atomic layer deposition of Ir on itself. The slab was cut from the crystal at rev-vdW-DF2's lattice (a = 3.859 Å), and is 11.1 Å thick, with its lowest 67% of atoms held. In rev-vdW-DF2's tests of this slab with Cl, CO and an adatom, a finer k-mesh than the energies' moved an energy of adsorption by up to 0.02 eV (1.0%), a wider cell (where the site was the same) by 0.05 eV (2.3%), and more held layers by 0.06 eV (2.9%), where the percentages are of those energies' mean size.", "method": "Plane-wave PAW DFT in our DFT code. rev-vdW-DF2 made the structures and vibrations, from starts that learned potentials proposed, and r²SCAN+rVV10, optB88-vdW and RPBE are single points on those structures. optB88-vdW is close kin to rev-vdW-DF2, so their agreement shows little. RPBE has no dispersion, so it binds large fragments too weakly, to the slab and to each other. A star marks what is adsorbed. Energies are electronic, with no zero-point energy unless they say so. PET-MAD ran with D3 dispersion. The slab is Ir96, with its lowest 64 atoms held, in a cell of 1.03 nm² by 30 Å, with a dipole correction. Its k-mesh is 2×2 shifted for structures and 3×3 shifted for energies, which are extrapolated from a Gaussian smearing of 0.2 eV. Each energy had a search for lower electronic states. rev-vdW-DF2's also tested for a magnet, and the other methods have spin only where it found one. In a bond or a structure the slab's atoms are marked (s) and the layer's (l), and z is from the slab's highest atom under the layer alone. Atoms count as bonded within 1.22 times the sum of their covalent radii plus 0.1 Å, and hollows of different stacking aren't told apart. Wavenumbers are with the slab held still, so by the reduced mass the stretch of a bond to one of its atoms is too low, by up to about half where that atom is much the lighter. The layer is held still too, so the stretch of a heavy atom's bond to one of its light atoms can be several times too low. The layer's copies are spectators, and whatever the equation names is added to them. Every structure has that same count, which stay whole on the slab but are arranged anew, and its energy is taken against the layer alone, as its own search arranged it, which needn't be the lowest way. What is added can squeeze the spectators into the rest of a small cell, which can cost more than on a wide face at this coverage. Only a metal atom that is added, bare or in a complex, may bond to spectators, and not if one of its ligands is their like. Any other bond to one counts as another species, and so as another step. Whether such a layer would form, or last at a process's temperature, isn't tested here. Each reactant and product is at its lowest found, in a cell of its own with the whole layer. But IrCl(CO)3* was sought by landing the free molecule, so a lower form may lie behind a barrier. A path may pass through such a form, and the values still count from the given one.", "the_layer_alone_in_rev-vdW-DF2": {"copies_by_their_bonds": {"N to 3 Ir": 6}}, "search": "The learned potential PET-MAD began 18 scans and 40 guesses with the bonds half made, tried tops in 80 further arrangements of the spectators, and refined the lowest. DFT tried 3 of its lowest paths, and a lower one may exist. Moves between sites, of the spectators too, are taken to be faster than the step.", "known_errors": ["Against 15 barriers of small molecules on Ru, Rh, Ir and NiAl, derived from measurements (three are those of functionals that match molecular beams, one of them RPBE), the mean absolute error was 0.41 eV (46% of the mean size) in rev-vdW-DF2, 0.50 (55%) in r²SCAN+rVV10, 0.35 (39%) in optB88-vdW and 0.16 (18%) in RPBE. On average rev-vdW-DF2 put the 7 from the gas 0.56 eV (77%) too low, the 5 splittings on the surface 0.29 eV (31%) too low and the 3 recombinations 0.28 eV (22%) too high. In rev-vdW-DF2, 29 differences between them of over 0.2 eV (0.87 on average) were 58% off, and 86% had the right sign. So rev-vdW-DF2 missed our pass mark (0.2 eV and 25%, with differences under 50% off and 85% right in sign). RPBE met it. Trends between faces are barely tested. No measured case had a halogen, a precursor or a large ligand, or was on Mo or a silicide.", "In all 26 whole reactions that were checked against tabulated enthalpies (of metal halides, carbonyls and RuO₄), all four methods put the way from the gaseous precursor to the film too far uphill, by a mean 1.6 to 1.9 eV a molecule (47% to 57% of the mean size). Their spread doesn't show this error, and how it's shared among the steps is unknown.", "That check is of clean faces. Among spectators only two values were checked, water's binding among O on Ru and CO's barrier to burning among O on Rh (with 0.44 of a layer, against the measured 0.5), and the mean absolute error was 0.18 eV (20% of the mean size) in rev-vdW-DF2, 0.33 (37%) in r²SCAN+rVV10, 0.18 (21%) in optB88-vdW and 0.27 (30%) in RPBE. These are too few for a pass.", "A lower arrangement may exist. A fragment that is no step's reactant has seldom had such a start.", "Of 161 random states and tops on covered faces, a search twice as long from another seed found one lower by over 0.1 eV for 29 (18%), by 1.12 eV at most, and only a higher one for 25. It found one for 1 of the 2 that had none.", "In 14 random cases with no spin in the narrower cells, VASP's r²SCAN+rVV10 gave the saddles' heights over their two ends within 0.008 eV of this program's on average (1.0% of their mean size), and 0.04 eV at worst."], "outcome": "The top is a saddle that was converged on DFT's forces, with a negative curvature along its mode. DFT relaxations from its two sides gave the structures before and after it. Those could stop at 0.05 eV/Å, so either may be a shelf and no true minimum.", "top_above_the_reactants_eV": {"covered": {"rev-vdW-DF2": 0.38, "r²SCAN+rVV10": 0.39, "optB88-vdW": 0.39, "RPBE": 0.36, "range": "0.03 eV, 8% of their mean size (0.01 eV without RPBE)"}, "clean": {"rev-vdW-DF2": 0.13, "r²SCAN+rVV10": 0.19, "optB88-vdW": 0.15, "RPBE": 0.11}}, "top_above_the_free_molecule_eV": {"covered": {"rev-vdW-DF2": -2.44, "r²SCAN+rVV10": -3.0, "optB88-vdW": -2.39, "RPBE": -0.57, "range": "2.43 eV, 116% of their mean size (0.61 eV without RPBE)", "signs": "agree"}, "clean": {"rev-vdW-DF2": -3.2, "r²SCAN+rVV10": -3.76, "optB88-vdW": -3.09, "RPBE": -1.44}}, "rise_of_the_top_from_the_clean_face_eV": {"rev-vdW-DF2": 0.75, "r²SCAN+rVV10": 0.76, "optB88-vdW": 0.69, "RPBE": 0.87, "range": "0.18 eV, 23% of their mean size (0.07 eV without RPBE)", "signs": "agree"}, "entrance": "PET-MAD pressed the molecule through the layer onto the slab and lifted it off in several ways, and DFT relaxed only the highest point of the lowest one or two, with the height of its centre held and springs that keep its bonds from stretching far, which can raise it. A point whose layer then moved by over 0.8 Å is passed over, so the easiest way in may be lower. It lay 4.1 Å from the slab, and at -0.45 eV against the free molecule in rev-vdW-DF2. So no clear barrier over the gas was seen, but the potential may hide one further in.", "rates": {"about": "By transition-state theory, at kT/h over the highest in free energy of the top and the two sides, with no tunnelling, diffusion or count of equivalent paths. Where two fragments meet, a constant is per site, and is to be multiplied by both coverages. The adsorbate's atoms vibrate harmonically on a rigid slab, with imaginary modes and those under 50 cm⁻¹ raised to that, which understates the entropy of what is loosely bound. They leave out the layer's own vibrations and the entropy of its arrangements. The products apart have no energy here, so no rise to them is counted.", "°C": [200, 300, 400], "forward": {"rev-vdW-DF2_zero_point_change_to_the_top_eV": -0.02, "rev-vdW-DF2_prefactor_over_the_top_at_300_°C_per_s": "3.6e+12", "log10_rate_constant_per_s": {"rev-vdW-DF2": [8.6, 9.3, 9.8], "r²SCAN+rVV10": [8.6, 9.3, 9.8], "optB88-vdW": [8.6, 9.3, 9.8], "RPBE": [8.8, 9.5, 10.0], "range": [0.2, 0.2, 0.2], "range_without_RPBE": [0.0, 0.0, 0.0]}}, "from_the_gas": {"about": "Of an ideal gas that is trapped at every collision, and then either leaves or takes this step, on 15 sites a nm². It assumes a free way to where the path begins, which may be a ready hole in the layer, so the real chance may be orders of magnitude lower.", "collisions_per_site_and_s_at_10_Pa": [4600.0, 4200.0, 3800.0], "log10_chance_per_collision_if_the_way_in_is_free": {"rev-vdW-DF2": [0.0, 0.0, 0.0], "r²SCAN+rVV10": [0.0, 0.0, 0.0], "optB88-vdW": [0.0, 0.0, 0.0], "RPBE": [-0.2, -0.7, -1.2], "range": [0.2, 0.7, 1.2], "range_without_RPBE": [0.0, 0.0, 0.0]}}}, "in_rev-vdW-DF2": {"apart": {"IrCl(CO)3*": "Ir to 3 Ir; C to 1 Ir; Cl to 1 Ir"}, "along_the_path": {"before": {"eV_against_the_top_on_the_structures_mesh": -0.21, "parting_Ir1–Cl8_Å": 2.73, "bonded": "Ir to 3 Ir; C to 1 Ir; Cl to 1 Ir"}, "top": {"eV_against_the_top_on_the_structures_mesh": 0.0, "parting_Ir1–Cl8_Å": 4.13, "bonded": "Ir to 3 Ir; C to 1 Ir; Cl to 1 Ir"}, "after": {"eV_against_the_top_on_the_structures_mesh": 0.0, "parting_Ir1–Cl8_Å": 4.32, "bonded": "Ir to 3 Ir; C to 1 Ir; Cl to 1 Ir"}}, "at_the_top": {"bonds_to_the_slab_Å": {"Ir1–Ir(s)": [2.62, 2.62, 2.9], "C6–Ir(s)": [2.0], "Cl8–Ir(s)": [2.45]}, "own_bonds_Å": {"Ir1–C2": 1.89, "C2–O3": 1.16, "Ir1–C4": 1.88, "C4–O5": 1.17, "Ir1–C6": 2.08, "C6–O7": 1.19}, "bader_charge_e": -0.71, "bader_charges_e": {"Ir1": 0.45, "C2": 0.93, "O3": -1.12, "C4": 0.91, "O5": -1.13, "C6": 0.82, "O7": -1.12, "Cl8": -0.45}, "work_function_eV": {"the_layer_alone": 3.56, "with_it": 4.8}, "wavenumbers_cm-1": "29 39 46 55 64 69 80 82 95 143 222 239 388 402 407 415 478 481 493 505 536 1764 1921 1976", "to_the_nearest_spectators_Å": ["O5–H(l) 2.49", "O5–H(l) 2.87", "O3–H(l) 2.90"], "structure_Å": "Ir1 0.00 0.00 1.99; C2 1.00 -1.12 3.13; O3 1.67 -1.80 3.78; C4 -0.47 1.45 3.09; O5 -0.71 2.41 3.70; C6 -1.81 -1.03 1.99; O7 -2.48 -1.40 2.90; Cl8 3.85 1.49 2.23; Ir(s) -1.82 -1.05 0.00; Ir(s) -0.46 1.27 -0.25; Ir(s) 0.91 -1.06 -0.22; Ir(s) 4.88 1.35 0.01; H(l) -0.41 4.37 2.19; H(l) -3.11 2.84 2.18; H(l) 0.94 -4.10 2.18"}}, "doubts": ["Some of these results are doubtful; see the notes after them."], "notes_on_the_results": {"doubts": ["On PET-MAD 22 of 64 starts of IrCl(CO)3* on the clean face broke up, so it may split as it lands. Its state is only the lowest that stayed whole.", "On a rigid slab the saddle has no imaginary mode, so its lowest one is left out of the rates."]}, "run_times": ["a search for a fragment's layers with the learned potential PET-MAD (136 atoms): 1,955 s on 16 vCPUs (AMD EPYC).", "anneals by molecular dynamics, and relaxations with a learned potential, and not DFT (108 atoms): 122 s on one shared H100.", "relaxations with a learned potential, and not DFT (108 atoms): 1 s on one shared H100.", "rev-vdW-DF2 relaxation of a slab in our DFT code, 4 runs (108 atoms): 86 to 89 s each on 16 vCPUs (AMD EPYC).", "rev-vdW-DF2 single point on a slab in our DFT code, with a search for lower electronic states, 4 runs (108 to 116 atoms): 41 to 806 s each on 16 vCPUs (AMD EPYC, Intel Xeon).", "a search for a fragment's poses with the learned potential PET-MAD (104 atoms): 757 s on 16 vCPUs (AMD EPYC).", "a search for a step's saddles with the learned potential PET-MAD, 2 runs (104 to 116 atoms): 910 to 1,792 s each on 16 vCPUs (AMD EPYC, Intel Xeon).", "a search for a fragment's poses among spectators with the learned potential PET-MAD (116 atoms): 2,146 s on 16 vCPUs (Intel Xeon).", "rev-vdW-DF2 search for a saddle and its ends in our DFT code, with the learned potential PET-MAD choosing the steps (116 atoms): 1,367 s on 16 vCPUs (AMD EPYC).", "r²SCAN+rVV10 single point on a slab in our DFT code, with a search for lower electronic states, 2 runs (108 to 116 atoms): 210 to 687 s each on 16 vCPUs (AMD EPYC, Intel Xeon).", "optB88-vdW single point on a slab in our DFT code, with a search for lower electronic states, 2 runs (108 to 116 atoms): 69 to 88 s each on 16 vCPUs (AMD EPYC).", "RPBE single point on a slab in our DFT code, with a search for lower electronic states, 2 runs (108 to 116 atoms): 92 to 147 s each on 16 vCPUs (Intel Xeon).", "rev-vdW-DF2 force constants of an adsorbate by finite differences in our DFT code, 2 runs (116 atoms): 1,334 to 1,535 s each on 16 vCPUs (Intel Xeon)."]}